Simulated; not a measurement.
{"formula": "Ba3V2O8", "space_group": "R-3m", "property": "the optical frequencies, with the atoms that move in each", "method": {"name": "lattice dynamics at Γ, starting from the crystal as relaxed in LDA", "program": "our DFT code", "run_in": "LDA", "as_run": ["Our DFT code calculated the vibrations at Γ by perturbation theory in LDA, for the relaxed crystal."], "in_general": "The harmonic frequencies at the zone centre of the primitive cell are calculated in the ground state's own method and magnetic order, for a metal or an insulator. They leave out the longitudinal shift, anharmonicity and the rest of the zone, so they can't show that a crystal is stable. Against 15 or more crystals' measurements, r²SCAN's and HSE06's highest frequency was typically 2 or 3% off, more if soft. Our DFT code gives the force constants, or VASP the forces on displaced atoms, from which our own scripts take them. The scripts impose the crystal's symmetry and the acoustic sum rule, and find the modes."}, "notes": ["Our DFT code calculated the vibrations at Γ by perturbation theory in LDA, for the relaxed crystal."], "values": {"lowest_optical_vibration_at_Γ_in_cm⁻¹": 27, "highest_vibration_at_Γ_without_the_longitudinal_shift_in_cm⁻¹": 877}, "structure": {"cell": {"a": 5.652, "c": 20.977}, "sites": [["Ba", "3a", 0, 0, 0], ["Ba", "6c", 0, 0, 0.2047], ["V", "6c", 0, 0, 0.4071], ["O", "6c", 0, 0, 0.3266], ["O", "18h", 0.1635, 0.8365, 0.5652]], "relaxed_in": "LDA", "starting_structure": "a measured one from the Crystallography Open Database"}, "notes_on_the_results": {"notes": ["Optical vibrations at Γ in cm⁻¹, each with the element that has the largest share of its kinetic energy: 27 (×2, 61% Ba), 100 (100% O), 108 (×2, 95% Ba), 111 (×2, 55% Ba), 112 (89% Ba), 119 (100% O), 133 (×2, 60% O), 143 (99% Ba), 170 (×2, 73% O), 170 (×2, 96% O), 178 (37% Ba), 192 (49% V), 326 (×2, 100% O), 339 (×2, 85% O), 351 (×2, 85% O), 371 (×2, 78% O), 372 (79% O), 415 (90% O), 812 (×2, 65% O), 815 (×2, 65% O), 836 (73% O), 857 (67% O), 869 (98% O), 877 (95% O). In a polar crystal these are the transverse frequencies.", "Each element's frequency in cm⁻¹, if one of its atoms moved in every primitive cell, all in step, with the other atoms held, as a root mean square over sites and directions: Ba 106, V 524 and O 477. The root mean square of all the frequencies at Γ, with the three acoustic ones as zero, is 430 cm⁻¹."]}, "run_times": {"this_calculation": ["Our DFT code, LDA DFPT Γ-point phonons with their ground state (13 atoms, 4×4×4 k-mesh): 8 s on 16 vCPUs (AMD EPYC)."]}}